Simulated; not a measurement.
{"formula": "NaDySe2", "space_group": "R-3m", "property": "point defect", "of": {"defect": "Dy on Na's site"}, "method": {"name": "r²SCAN+rVV10 supercell at one k-point, searched from several starting structures in PBEsol, corrected for its size, and set against HSE06's band edges, with the 4f electrons of Dy held in the core, as many as Dy³⁺ has", "program": "VASP 6.6.1, with our DFT code for the band edges and the permittivity, and pydefect 0.10.1 for the correction", "known_error": "This sort of defect wasn't checked systematically, but donors' levels deeper than 0.1 eV were 0.4 eV from measured ones on average, and anion vacancies' 0.6 eV; any level at which the 4f shell of Dy gains or loses an electron is missing, and so is any charge that needs one; formation energies were 0.5 eV off for Schottky and Frenkel pairs, nearly all in halides, and a like calculation of neutral oxygen vacancies was 0.8 eV off."}, "notes": ["Charges from +2 to 0 were calculated, in a supercell of 48 atoms whose images lie 11.0 Å apart. There, at one mean-value k-point, away from Γ, VASP relaxed nine defect structures with PBEsol, and then, with r²SCAN+rVV10, the best at each charge that the defect held. A relaxation stops, often at its first step in the second functional, once it is predicted to gain under 4 meV more in the first or 8 meV in the second, and that gain is counted. One that runs out of steps may have up to 50 meV left. The size correction (after Kumagai and Oba) uses a static permittivity of 8.8 to 15.2 by axis.", "The remaining notes are on the crystal's structure and ground state.", "Dy is calculated as trivalent, with its 4f electrons held in the core, so their moment and levels are left out. Its PAW file is pslibrary's, regenerated with an added f projector that was set by agreement with VASP.", "The gap in r²SCAN+rVV10 is usually too narrow, but the 4f levels that are left out, above all Pr's and Tb's, can really lie inside a wide gap, and make the real one narrower still."], "caution": "Some of these results are doubtful; see the notes after them.", "structure": {"cell": {"a": 4.103, "c": 20.584}, "sites": [["Na", "3a", 0, 0, 0], ["Dy", "3b", 0, 0, 0.5], ["Se", "6c", 0, 0, 0.2442]], "relaxed_in": "r²SCAN+rVV10", "starting_structure": "a calculated one from the Materials Project"}, "values": {"host_band_gap_eV": 2.62, "stable_charges": [2, 1, 0], "further_charges_may_be_stable": true, "transition_levels": [{"charges": "+2/+1", "above_valence_band_eV": 2.46, "below_conduction_band_eV": 0.16, "kind": "shallow donor"}, {"charges": "+1/0", "above_valence_band_eV": 2.58, "below_conduction_band_eV": 0.04, "kind": "shallow donor"}], "formation_energy_with_fermi_level_at_valence_band_top_eV": {"+2": -4.16, "+1": -1.71, "0": 0.87}, "formation_energy_with_fermi_level_in_mid_gap_eV": -1.55, "growth_for_these_energies": {"favours_the_defect": "most", "chemical_potentials_from_elements_at_0_K_eV": {"Dy": -0.29, "Na": 0.0}, "in_equilibrium_with": ["solid NaDy₃Se₄ from Alexandria"]}, "opposite_growth": {"chemical_potentials_from_elements_at_0_K_eV": {"Dy": -5.82, "Na": -1.78}, "in_equilibrium_with": ["solid Na₂Se₂ from the Materials Project"], "adds_to_formation_energy_eV": 3.74}}, "ground_state": {"method": "r²SCAN+rVV10", "program": "our DFT code", "energy_above_hull_meV_per_atom": 0, "magnetic_order_without_4f_moments": "none"}, "notes_on_the_results": {"notes": ["Aligned by the mean electrostatic potential, HSE06's valence-band top lies 0.27 eV below r²SCAN+rVV10's, and its conduction-band bottom 0.16 eV above r²SCAN+rVV10's, whose gap is 2.19 eV with the supercell's settings. The 4f electrons of Dy are held in the core, so any band edge, level or trapping that they would bring is left out. Unless it is said below, a deep level stays put while those edges move, so its depth changes by that edge's shift.", "The level (+2/+1) is shallow: no deeper state of its electron was found by a search that began in PBEsol, and a hydrogen-like model with a calculated band mass of 0.48 free-electron masses binds it by roughly 0.16 eV. The level (+1/0) is shallow: no deeper state of its electron was found by a search that began in PBEsol, and a hydrogen-like model with a calculated band mass of 0.48 free-electron masses binds it by roughly 0.04 eV.", "At a charge of +2, it has 6 Se at 2.91 Å, where Na had 6 Se at 3.00 Å.", "No run was made at a negative charge, since the search stops where PBEsol shows no level of the defect's own for more electrons, so such a state isn't ruled out.", "With the Fermi level less than 2.08 eV above the valence-band top its energy is below zero, so it would form until it had pushed the Fermi level back.", "Only the nearest neighbours are listed, so longer bonds may be left out. HSE06 often makes so wide a gap too narrow, by a few tenths of an eV or, in the widest, by over 2 eV, so levels may lie further from one edge or both than is given, and one just inside the true gap may be missed. The edges' error also passes into the formation energies of charged states, and of those with a shallow or localised carrier."]}, "run_times": {"this_property": ["Our DFT code, r²SCAN single point, 2 runs (4 atoms): 6 s (108 k-points) and 8 s (400 k-points) on 4 vCPUs (AMD EPYC).", "Our DFT code, r²SCAN single point with band energies, 3 runs (4 atoms): from 6 s (108 k-points, bands at 8 k-points) to 7 s (196 k-points, bands at 4 k-points) on 4 vCPUs (AMD EPYC), summing to 20 s.", "Our DFT code, HSE06 single point (4 atoms, 108 k-points): 13 s on 16 vCPUs (AMD EPYC).", "Our DFT code, r²SCAN DFPT Γ-point phonons, permittivity and Born charges with their ground state (4 atoms, 108 k-points, 864-point k-mesh for the field's response in a reduced basis, 1,176-point k-mesh for the sum of the electric susceptibility): 4.5 min on 4 vCPUs (AMD EPYC).", "pydefect, finite-size charge corrections, 6 runs: 2 to 3 s each on 4 vCPUs (AMD EPYC), summing to 17 s.", "Its runs, timed or not, include those on the perfect crystal, and any on an element, but not those behind its hull of competing phases."]}}